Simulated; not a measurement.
{"formula": "Ta2N", "space_group": "P-31m", "property": "dilute substitutional solute", "of": {"solute": "Y", "on_the_site_of": "Ta"}, "method": {"name": "r²SCAN supercell, relaxed in a fixed cell and corrected for its strain", "program": "dft", "known_error": "In pure non-magnetic metals, plain r²SCAN missed 22 measured heats of solution by 0.13 eV on average and up to 0.5, 32 changes of volume by 0.6 Å³ and up to 3.8, with transition metals' the worst, and 18 bindings with a vacancy by 0.07 eV and up to 0.2, and all three heats at saturation were 0.3 to 0.7 eV too high; no compound was checked."}, "notes": ["One atom of Y took the place of one of Ta in a supercell of 72 atoms that repeats every 9.9 Å, and the atoms were relaxed in the fixed cell.", "No site between the atoms was calculated. Each relaxation kept its starting symmetry, so a lower form with less would have been missed. Zero-point motion and the entropy of vibrations are left out.", "The values leave out spin–orbit coupling."], "values": {"replaces": "Ta", "heat_of_solution_from_its_element_eV": 0.17, "chemical_potential_of_the_replaced_atom_for_that_heat_from_its_element_eV": -0.39, "heat_of_solution_at_saturation_eV": 1.38, "change_of_volume_Å3_per_solute_atom": 6.6}, "structure": {"cell": {"a": 5.292, "c": 4.928}, "sites": [["Ta", "6k", 0.3333, 0, 0.2466], ["N", "1a", 0, 0, 0], ["N", "2d", "1/3", "2/3", 0.5]], "relaxed_in": "r²SCAN", "starting_structure": "a calculated one from the Materials Project"}, "ground_state": {"method": "r²SCAN", "program": "dft", "energy_above_hull_meV_per_atom": 0, "magnetic_order": "none"}, "notes_on_the_results": {"notes": ["Its heat of solution on Ta is 0.17 eV, counted from hcp Y (space group P6_3/mmc, ferromagnetic in r²SCAN, unlike the real metal; the moments lower it by about 40 meV per atom). That is for the growth of the host that favours the solute most, with a chemical potential, counted from the element at 0 K, of −0.39 eV for Ta, in equilibrium with solid TaN from the Materials Project. At saturation the heat on Ta is 1.38 eV, with chemical potentials, counted from the elements at 0 K, of −0.84 eV for Y and −0.01 eV for Ta, in equilibrium with solid Ta₈N from our own calculations and solid YN from the Materials Project. The higher that is, the less dissolves there. The other elements' sites weren't calculated, and may be cheaper.", "Relaxing moves the nearest atoms: 3 N by 0.11 Å outwards on average. By the cell's stress and the host's bulk modulus, each atom of Y would swell the crystal by 6.6 Å³, or 50% of a mean atom's volume. For the fixed cell's strain, 0.03 eV has been taken off its energy there. No moment was put on the solute."]}, "run_times": {"this_property": ["Choice of a supercell: 2 s on 16 vCPUs (Intel Xeon).", "r²SCAN single point, 3 runs (9 atoms, 1,200 k-points): 18 to 19 s each on 4 vCPUs (AMD EPYC), summing to 55 s.", "r²SCAN single point, 2 runs (72 atoms): 1.8 min (3×3×3 k-mesh, spin-polarised) and 3.7 min (150 k-points) on 16 vCPUs (AMD EPYC).", "r²SCAN relaxation in a fixed cell, 2 runs (72 atoms, 3×3×3 k-mesh): 69 s (5 steps) and 71 s (4 steps) on 16 vCPUs (AMD EPYC).", "Together these used 2.2 vCPU-hours.", "Its runs, timed or not, include those on the perfect crystal, but not any shared ones behind its elements' energies and its competing phases."]}}